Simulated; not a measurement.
{"formula": "Ti3Ru2Sn3", "space_group": "P-62m", "property": "Mössbauer parameters", "of": {"nucleus": "119Sn"}, "method": {"name": "r²SCAN", "program": "dft", "known_error": "In our tests its isomer shifts missed 27 measured ones by 0.12 mm/s on average, and its splittings were typically a quarter off, and too large for tin(II)."}, "notes": ["The parameters are for atoms at rest. Velocities are for the γ ray of 23.87 keV. The splitting has the sign of eQVzz, for the excited level's tabulated quadrupole moment Q of −132 mb (Stone, IAEA, INDC(NDS)-0833, 2021).", "The isomer shift is against CaSnO₃ or SnO₂, from the density at the nucleus by a straight line that is fitted to the measured shifts of 27 sites. How well it ranks similar crystals hasn't been tested.", "Spin–orbit coupling is left out, which can move the gradients at and beside Sn. In our tests it moved some heavy elements' by next to nothing, and Bi's in Bi₂Se₃ by over half.", "The remaining notes are on the crystal's structure and ground state.", "r²SCAN puts grey tin, the reference for Sn, about 0.1 eV per atom too far below white tin, the metal (against the real difference in Mehl et al., arXiv:2010.07168). So a metal's formation energy can be about 0.1 eV too high for each Sn atom, as our fit to measured intermetallics also finds, with a wide scatter. That changes its energy above the hull only where elemental Sn is a competing phase."], "structure": {"cell": {"a": 7.291, "c": 3.082}, "sites": [["Ti", "3f", 0.4014, 0, 0], ["Ru", "2d", "1/3", "2/3", 0.5], ["Sn", "3g", 0.747, 0, 0.5]], "relaxed_in": "r²SCAN", "starting_structure": "a calculated one from the Alexandria database"}, "values": {"sites": {"Sn": {"isomer_shift_mm_per_s": 1.74, "quadrupole_splitting_mm_per_s": 1.13, "Vzz_1e21_V_per_m2": -13.0, "asymmetry": 0.53, "Vzz_axis": "at right angles to c"}}}, "ground_state": {"method": "r²SCAN", "program": "dft", "energy_above_hull_meV_per_atom": 99, "magnetic_order": "none"}, "notes_on_the_results": {"notes": ["By Löwdin's projections, Sn's valence shell holds 1.37 s and 2.93 p electrons, of which the p orbital along the axis of Vzz holds 1.09 electrons, and the two across it 0.92 each on average. These counts move charge from anions to cations, so they compare only between sites with like neighbours, and to about 0.03 electron. In our tests an imbalance of under 0.2 electron followed the gradient poorly. In a few test crystals an s electron was worth about +3.6 mm/s of shift, and a p electron −0.4."]}, "run_times": {"this_property": ["r²SCAN single point with electric field gradients (8 atoms, 3,146 k-points): 30 s on 16 vCPUs (Intel Xeon).", "r²SCAN single point with electric field gradients (8 atoms, 1,701 k-points): 68 s on 4 vCPUs (Intel Xeon).", "r²SCAN single point (8 atoms, 784 k-points): 48 s on 4 vCPUs (Intel Xeon).", "Together these used 16 vCPU-minutes."]}}